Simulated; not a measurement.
{"film": "amorphous InGaZnO₄ of low density (4.75 g/cm³)", "defect": "one H in an oxygen vacancy", "method": "Plane-wave PAW DFT in VASP 6.6.1, with the potentials In_d, Ga_d_GW, Zn, O and H, at 450 eV, in a periodic amorphous cell of about 72 metal atoms, made self-consistent at the one k-point (¼, ¼, ¼). Each run begins with a rough one in PBEsol, which in a charged cell gives a BRMIX warning, as it starts from neutral atoms. Every run is a single point at a structure that r²SCAN relaxed in our DFT code, in a cell that a learned potential had quenched. A defect's structure is a minimum from a search about one site. It needn't be the lowest there, nor its charge the stable one. The cell has one defect for about 100 O, and a uniform background cancels any charge. Its O are matched to the perfect film's by the least movement, which also names any vacant site, and a distance from the defect is from the nearest of that site and its H. r²SCAN and LAK are meta-GGAs, and HSE06 is a screened hybrid. A shift is a core electron's binding energy, as XPS sees it, less its element's mean in the perfect cell. An initial-state shift has no hole, and is that of the depth of r²SCAN's 1s level, for the metals too. A shift with the hole comes from the cost in total energy of taking an electron from one atom's O 1s, In 3d, Ga 2p or Zn 2p shell and out of the cell, while the valence electrons relax, without spin, and the atoms and the other core electrons are held. That cost less the 1s level's depth is set against its mean over eight O, or two atoms of that metal, drawn at random from the perfect cell, and the difference is added to the initial-state shift. A defect's cell is aligned with the perfect one on the levels of the half of the atoms that lie furthest from the defect. The atoms described are any hydroxyl's O, the nearest metal to any H on metal and, where electrons are trapped, the nearby metal or pair of metals whose spheres gain most s electrons in r²SCAN. Beside an H, those must also match the metals that hold the electrons in our DFT code. If that leaves no O or no metal, the most changed one is added, which is that within 4 Å whose 1s level the defect moves most, up or down. In, Ga and Zn count as bonded to O within 2.65, 2.35 and 2.5 Å, and to H within 2.45, 2.2 and 2.25, and H to O within 1.3.", "film's_making": "The film is modelled by 8 cubic, periodic and stoichiometric cells of 168 atoms, with no surface and no hydrogen of their own. A learned potential cooled each from a melt, at 10 K/ps from 1,900 to 700 K, in a swollen box that it then released, which left it less dense, with wider voids. r²SCAN relaxed the cells to zero pressure, though a cube keeps a shear stress of about 1 GPa, and aged them: it put a vacancy (neutral, and +2) or a proton at each O, or a hydride beside each metal atom, relaxed, undid that and relaxed again, and kept any form that was over 0.04 eV lower with no O–O or metal–metal bond. A wider search can still find lower ones. A sputtered or ALD film isn't made so, and its structure may differ.", "known_errors": "An initial-state shift can have the wrong sign beside a defect: in our first 450 or so defects, r²SCAN's hole added 0.4 to 1.0 eV at a hydroxyl, and took 0.3 to 1.0 eV from a metal with trapped electrons, 0.2 ± 0.1 from a hydride's metal and 0.1 ± 0.2 from an O beside a vacancy. Beside a charged defect that was alone, with no free carriers, the shifts would be roughly 0.2 eV higher for each positive charge and lower for each negative one, which can be 100% of them, and that isn't added. The few drawn atoms leave the zero of the shifts with a hole unsure by about 0.04 eV, or 8% of a shift of 0.5 eV. In five defects' cells, a cutoff of 600 eV or four k-points moved r²SCAN's shifts by at most 0.01 eV, or 2% of their mean size. Between gases, such shifts were within about 5% of those of PySCF with all electrons, though each metal had only two or three gases. No larger cell was tried, and no second code has repeated a film.", "lab_check": "Against hydroxyls' measured O 1s shifts in eight crystalline hydroxides and oxyhydroxides, r²SCAN's were 14% (0.16 eV) off on average, mostly too small, which passes our bar of 25%. LAK's and HSE06's were 12% off. In amorphous InGaZnO₄, ZnGa₂O₄ and ZnAl₂O₄, seven separations of O 1s from a metal's line, less the same in that metal's own oxide, were 92% (0.23 eV) off in r²SCAN, which misses that bar, though the sources themselves scatter by 0.1 to 0.3 eV. The shifts of metal–metal bonds in GaSe and InSe had the right sign and were 33% too small, but are too few for a test. No shift at a vacancy or a hydride was checked.", "series": "XPS shifts: single H atoms in oxygen vacancies in amorphous InGaZnO₄ of low density (4.75 g/cm³)", "cell": {"name": "cell 6, site 164", "atoms_with_no_defect": "In24 Ga24 Zn24 O96", "side_Å": 13.84, "film's_density_g/cm³": 4.75}, "charge": "+1", "hydrogen_is": "H on metal", "metals_about_the_vacant_site_in_the_perfect_film": "In3", "atoms_within_4_Å_of_the_defect_or_described_below,_by_their_numbers_in_this_cell,_xyz_in_Å": "the vacant site: -0.11 -0.15 0.01; H 167: 0.00 0.00 0.00; In 17: 0.34 -0.80 1.88; In 20: 0.95 1.61 -0.79; In 16: -2.14 0.75 0.61; O 144: -1.11 2.36 -0.42; O 125: -1.09 0.71 2.37; O 155: 2.47 0.18 1.20; O 112: -0.40 -2.89 -0.90; O 157: -1.35 -2.14 1.95; O 138: 0.17 1.48 -2.80; O 114: 1.62 -2.43 1.43; Ga 39: 1.41 -3.00 -0.28; O 122: 2.61 0.75 -1.81; O 103: -3.43 -0.29 -0.58; O 161: -1.03 -1.16 -3.08; O 74: 1.72 2.85 0.75; Zn 56: 0.58 -0.34 -3.56; O 118: 2.64 -2.18 -1.39; In 7: 3.72 -0.46 -0.50; In 13: -1.72 -3.58 0.53; Ga 46: -1.01 -2.97 -2.68", "atoms": [{"line": "O 1s of atom 125", "is": "the most changed O within 4 Å", "neighbours_(and_how_many_O_each_metal_has)": "Zn at 1.94 Å (4 O), In at 2.05 Å (4 O), In at 2.14 Å (5 O)", "from_the_defect_Å": 2.69, "in_the_perfect_film": "Zn at 1.91 Å (4 O), In at 2.10 Å (5 O), In at 2.19 Å (6 O)", "moved_from_there_Å": 0.32, "initial-state_shift_in_r²SCAN_eV": 0.18, "of_which_the_change_from_the_perfect_film_eV": 0.51, "shift_with_the_hole_eV": {"r²SCAN": -0.07, "LAK": -0.05, "HSE06": -0.06}}, {"line": "In 3d of atom 20", "is": "the nearest metal to an H on metal", "neighbours": "O at 2.12, 2.13, 2.16, 2.22 and 2.54 Å; H at 2.03 Å; nearest metal Zn at 3.00 Å", "from_the_defect_Å": 2.03, "in_the_perfect_film": "O at 2.08, 2.15, 2.15, 2.19 and 2.24 Å; nearest metal Zn at 3.07 Å", "moved_from_there_Å": 0.14, "initial-state_shift_in_r²SCAN_eV": 0.74, "of_which_the_change_from_the_perfect_film_eV": 0.58, "shift_with_the_hole_eV": {"r²SCAN": 0.46, "LAK": 0.51, "HSE06": 0.49}}], "other_atoms_within_4_Å": {"columns": "the atom (and its neighbours), its distance from the defect in Å, its initial-state shift in r²SCAN, and the change in that from the perfect film, in eV", "rows": ["In 17 (5 O and 1 H, was 6 O) 2.03 0.02 0.60", "In 16 (4 O and 1 H, was 5 O) 2.29 1.00 0.75", "O 144 (In3Zn) 2.64 0.94 0.37", "O 155 (In3Ga) 2.75 -0.01 0.24", "O 112 (InGa2) 2.91 0.62 0.16", "O 157 (In3) 3.05 -0.02 0.25", "O 138 (In3Zn) 3.17 0.27 0.16", "O 114 (In2Ga) 3.20 -0.36 0.19", "Ga 39 (4 O) 3.25 -0.08 0.05", "O 122 (In2Zn2) 3.27 0.02 0.14", "O 103 (In3) 3.37 0.15 0.28", "O 161 (Ga2Zn) 3.38 0.31 0.08", "O 74 (In2Ga) 3.41 0.19 0.11", "Zn 56 (3 O) 3.62 0.72 0.13", "O 118 (InGaZn) 3.69 0.15 0.07", "In 7 (6 O) 3.78 -0.18 0.10", "In 13 (4 O) 3.83 0.51 0.15", "Ga 46 (4 O) 4.00 0.20 0.08"]}, "initial-state_shifts_in_r²SCAN_of_the_cell's_95_O": {"mean_change_from_the_perfect_film_of_the_12_within_4_Å_eV": 0.21, "greatest_eV": {"here": 1.33, "at_the_same_sites_in_the_perfect_film": 1.06}, "number_over_+0.8_eV": {"here": 4, "at_the_same_sites_in_the_perfect_film": 2}}, "rough_addition_to_the_shifts_beside_the_defect_if_it_were_alone,_with_no_background_or_free_carriers,_as_a_point_charge_in_the_film's_calculated_static_permittivity_eV": 0.31, "mean_seconds_for_one_hole_on_16_vCPUs,_with_the_last_two_starting_from_r²SCAN's_orbitals": {"the start in PBEsol": 197, "r²SCAN": 349, "LAK": 454, "HSE06": 2398}, "run_times": ["r²SCAN ground state, with core levels and field gradients, in VASP, 2 runs (168 atoms): 745 to 1,453 s each on 16 vCPUs (Intel Xeon).", "single points with a core hole in r²SCAN, then LAK, then HSE06, in VASP, 2 runs (168 atoms): 2,941 to 3,857 s each on 16 vCPUs (AMD EPYC).", "LAK ground state, with core levels and field gradients, in VASP (168 atoms): 678 s on 16 vCPUs (Intel Xeon).", "HSE06 ground state, with core levels and field gradients, in VASP (168 atoms): 3,353 s on 16 vCPUs (AMD EPYC)."]}